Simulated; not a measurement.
{"formula": "SrRuF6", "space_group": "P-1", "property": "effective masses", "method": {"name": "r²SCAN without spin–orbit coupling or phonons, as the bare bands' conductivity masses, averaged over each edge's carriers at 300 K", "program": "The DFT code and BoltzTraP2 26.3.1"}, "notes": ["A carrier's mass is the harmonic mean over directions.", "The distance to the next band is the least at one k-point, among the states within 0.1 eV of the edge.", "A density-of-states mass is that of one band with both spins which would hold as many carriers.", "The moments are held in their order, which a real crystal may have lost at 300 K. Another order, even of nearly the same energy, can halve or double a heavy mass.", "Values are capped at 50 mₑ. A heavier mass is only rough, and the interpolation's noise can make it far too light.", "Coordinates of k are in the reciprocal axes of the conventional cell.", "The remaining notes are on the crystal's structure and ground state.", "r²SCAN can choose the wrong magnetic order, or give one to a crystal that really has none."], "caution": "Some of these results are doubtful; see the notes after them.", "values": {"electron_mass_mₑ": 7.0, "electron_masses_by_direction_mₑ": {"at 15° from a": 4.8, "at 20° from [011]": 7.9, "at 22° from [01−1]": 11}, "electron_density_of_states_mass_mₑ": 3.5, "effective_density_of_conduction_states_at_300_K_per_cm3": 1.6e+20, "conduction_bottom_at": "zone-boundary point k = (0.5, −0.5, 0)", "distance_to_the_next_conduction_band_of_its_spin_eV": 0.09, "distance_to_the_conduction_bottom_of_the_other_spin_eV": 1.87, "hole_mass_mₑ": 31, "hole_masses_by_direction_mₑ": {"at 23° from the normal to the ab plane": 24, "at 10° from the normal to the ac plane": 25, "at 14° from a": "over 50"}, "hole_density_of_states_mass_mₑ": 15, "effective_density_of_valence_states_at_300_K_per_cm3": 1.5e+21, "valence_top_at": "zone-boundary point k = (0.5, 0, 0)", "distance_to_the_next_valence_band_of_its_spin_eV": "over 3", "distance_to_the_valence_top_of_the_other_spin_eV": 0.73}, "structure": {"cell": {"a": 4.637, "b": 4.672, "c": 4.894, "alpha": 97.51, "beta": 97.85, "gamma": 98.33}, "sites": [["Sr", "1a", 0, 0, 0], ["Ru", "1h", 0.5, 0.5, 0.5], ["F", "2i", 0.1634, 0.2628, 0.573], ["F", "2i", 0.2541, 0.5612, 0.1649], ["F", "2i", 0.4369, 0.8401, 0.7456]], "relaxed_in": "r²SCAN", "starting_structure": "a calculated one from the Open Quantum Materials Database"}, "ground_state": {"method": "r²SCAN", "program": "dft", "energy_above_hull_meV_per_atom": 0, "magnetic_order": "ferromagnetic", "kind_of_order_is_decided_in_this_method": false}, "notes_on_the_results": {"notes": ["Holes, whose edge lies at the zone-boundary point k = (0.5, 0, 0): 23.7 mₑ at 23° from the normal to the ab plane, 24.6 at 10° from the normal to the ac plane and 80 at 14° from a, with a harmonic mean of 31.4. Their density-of-states mass, that of one band with both spins which would hold as many carriers as all their valleys do, is 15.3 mₑ. At the edge's own wavevector, the next band of its spin lies 3.32 eV lower. Among the states within 0.1 eV of the edge, that vertical distance falls to about 3.10 eV. The other spin's edge lies about 0.73 eV lower.", "The gap of these bands, 0.58 eV, is well under HSE06's, 2.44, so their edges may be other states than the real ones, or have other shapes.", "The remaining notes are on the crystal's structure and ground state.", "The crystal's relaxation began in space group R-3 with 8 atoms in the primitive cell, and didn't keep that symmetry.", "The magnetic order is undecided, since the lowest states are too close to rank with confidence.", "Without a U, the gap in r²SCAN of a compound with moments on an open d shell can be several times too narrow.", "The ground state leaves out spin–orbit coupling, which is strong on Ru, and can change or remove the moments, and with them the order and any gap."], "on_the_method": {"known_error": "We have no test on magnets or on bands as narrow as its electrons' and holes', whose masses depend strongly on the functional, and whose real carriers often hop as small polarons."}}, "run_times": {"this_property": ["r²SCAN single point with band energies, 4 runs (8 atoms, 420 k-points, spin-polarised): from 13 s (bands at 281 k-points) to 23 s (bands at 320 k-points) on 16 vCPUs (AMD EPYC), summing to 74 s.", "BoltzTraP2, band interpolation and Boltzmann transport (8 atoms, 3 bands, 456 irreducible k-points): 7 s on 4 vCPUs (AMD EPYC).", "Together these used 20 vCPU-minutes."]}}